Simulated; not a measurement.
{"formula": "CaCu3Ga2Sb2O12", "space_group": "Pn-3", "property": "dielectric response", "method": {"name": "r²SCAN finite displacements for the vibrations and the Born charges, by forces and Berry phases, and HSE06 perturbation theory for the electronic permittivity, at 0 K, in its magnetic order", "program": "dft", "known_error": "In our tests of this method on magnetic insulators in which HSE06 gave a value, most of them with a U, the electronic permittivity was typically 5% from the measured one (12 crystals, whose mean errors reached 10%), and the static one typically 7% (15, many measured at room temperature, whose mean errors reached 21%)."}, "notes": ["Perturbation theory here doesn't take r²SCAN with spin, so the electronic permittivity is HSE06's, on the same structure.", "The indices and the reflectance, at normal incidence, hold well below the gap and above the vibrations, and the polarisability is by Clausius and Mossotti's relation.", "Tensors have x along a and y in the plane of a and b, and a Born tensor is that of the atom at its site's listed position, with a row for each direction of the field.", "The listed frequencies are harmonic, at Γ and transverse, with each degenerate set given once. Stability away from Γ wasn't calculated.", "The values leave out spin–orbit coupling.", "The remaining notes are on the crystal's structure and ground state.", "r²SCAN can choose the wrong magnetic order, or give one to a crystal that really has none."], "caution": "The crystal's structure or ground state is in some doubt; see the notes after the results.", "structure": {"origin_choice": 2, "cell": {"a": 7.458}, "sites": [["Ca", "2a", 0.25, 0.25, 0.25], ["Cu", "6d", 0.25, 0.75, 0.75], ["Ga", "4b", 0, 0, 0], ["Sb", "4c", 0.5, 0.5, 0.5], ["O", "24h", 0.0543, 0.573, 0.7498]], "relaxed_in": "r²SCAN", "starting_structure": "a calculated one from the Open Quantum Materials Database"}, "values": {"static_permittivity": 14.6, "electronic_permittivity": 4.24, "ionic_permittivity": 10.3, "refractive_index": 2.06, "principal_refractive_indices": [2.059, 2.059, 2.059], "birefringence": 0.0, "reflectance_below_the_gap": 0.12, "electronic_polarisability_Å3_per_formula_unit": 25.7, "static_permittivity_tensor": [[14.6, 0, 0], [0, 14.6, 0], [0, 0, 14.6]], "electronic_permittivity_tensor": [[4.24, 0, 0], [0, 4.24, 0], [0, 0, 4.24]], "born_charges_e": [{"site": "Ca", "mean": 2.55}, {"site": "Cu", "mean": 1.97, "tensor": [[2.47, 0, 0], [0, 2.11, 0], [0, 0, 1.34]]}, {"site": "Ga", "mean": 3.65, "tensor": [[3.65, -0.04, -0.01], [-0.01, 3.65, -0.04], [-0.04, -0.01, 3.65]]}, {"site": "Sb", "mean": 4.88, "tensor": [[4.88, 0.11, -0.3], [-0.3, 4.88, 0.11], [0.11, -0.3, 4.88]]}, {"site": "O", "mean": -2.13, "tensor": [[-1.86, -0.3, 0.11], [-0.28, -1.81, 0.09], [0.06, 0.06, -2.7]]}], "infrared_active_frequencies_cm-1": [110, 131, 141, 144, 182, 208, 225, 255, 277, 287, 323, 369, 421, 505, 518, 620, 644, 662], "permittivity_that_each_adds": [0.71, 0.04, 1.65, 0.4, 0.32, 0.06, 0.4, 2.31, 0.73, 0.19, 0.04, 1.37, 0.03, 1.59, 0.01, 0.03, 0.06, 0.38], "other_optical_frequencies_cm-1": [151, 157, 176, 179, 185, 213, 231, 254, 260, 269, 285, 343, 362, 417, 429, 453, 475, 504, 505, 509, 535, 565, 577, 608, 632, 652, 690, 703, 724], "highest_polar_longitudinal_frequency_cm-1": 742}, "ground_state": {"method": "r²SCAN", "program": "dft", "energy_above_hull_meV_per_atom": 32, "magnetic_order": "ferromagnetic"}, "notes_on_the_results": {"notes": ["Of the 10.3 that the ions add to the mean permittivity, 2.31 comes from the vibration at 255 cm⁻¹ (kinetic energy 44% Ga and 43% O), 1.65 from that at 141 cm⁻¹ (33% Ca, 30% Ga, 15% O and 14% Cu) and 1.59 from that at 505 cm⁻¹ (88% O). The lowest vibration that adds 0.1 or more is at 110 cm⁻¹ (45% Sb, 33% O and 13% Ca), and adds 0.71. The polar vibrations' mean frequency, weighted by what each adds and taken over inverse squares, is 204 cm⁻¹.", "The lowest optical vibration's kinetic energy is 45% Sb, 33% O and 13% Ca, and the highest one's 100% O.", "The structure's symmetry forbids piezoelectricity.", "For comparison, the crystal was relaxed again and calculated wholly in PBEsol, with a U of 7 eV on Cu. Its volume there is 0.5% larger. Its gap on the k-mesh is then 1.99 eV. That gives a mean electronic permittivity of 5.27 and a static one of 17.4, with the lowest vibration at 96 cm⁻¹. That relaxation, and any run in PBEsol with phonons or Berry phases, count in this record's times, but not in its values.", "The remaining notes are on the crystal's structure and ground state.", "Without a U, the gap in r²SCAN of a compound with moments on an open d shell can be several times too narrow."]}, "run_times": {"this_property": ["r²SCAN finite-difference Γ-point phonons with their ground state (40 atoms, 54 k-points, spin-polarised): 18 min on 16 vCPUs (AMD EPYC).", "r²SCAN single point with Berry-phase polarisation, 12 runs (40 atoms, 4×4×4 k-mesh, spin-polarised): 1.9 to 5.2 min each on 16 vCPUs (AMD EPYC), summing to 54 min.", "HSE06 single point (40 atoms, 3×3×3 k-mesh, spin-polarised): 82 s on 16 vCPUs (AMD EPYC).", "HSE06 DFPT permittivity and Born charges with their ground state (40 atoms, 3×3×3 k-mesh, spin-polarised): 8.5 min on 32 vCPUs (AMD EPYC).", "PBEsol+U single point, 2 runs (40 atoms, 3×3×3 k-mesh, spin-polarised): 17 s each on 4 vCPUs (AMD EPYC).", "PBEsol+U single point (40 atoms, 5×5×5 k-mesh, spin-polarised): 18 s on 16 vCPUs (AMD EPYC).", "PBEsol+U search for the lowest filling of the orbitals (40 atoms, 2×2×2 k-mesh, spin-polarised, light settings): 1.9 min on 4 vCPUs (AMD EPYC).", "PBEsol+U relaxation (40 atoms, 3×3×3 k-mesh, spin-polarised, 5 steps): 15 s on 16 vCPUs (AMD EPYC).", "PBEsol+U single point with band energies, 3 runs (40 atoms, 5×5×5 k-mesh, spin-polarised): from 18 s (bands at 10 k-points) to 22 s (bands at 9 k-points) on 16 vCPUs (AMD EPYC), summing to 59 s.", "PBEsol+U DFPT Γ-point phonons, permittivity and Born charges with their ground state (40 atoms, 54 k-points, 96-point k-mesh for the field's response in a reduced basis, spin-polarised): 31 min on 32 vCPUs (AMD EPYC).", "Together these used 41 vCPU-hours."]}}